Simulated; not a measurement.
{"formula": "Zr5AuSb3", "space_group": "P6_3/mcm", "property": "relaxed structure and formation energy", "method": {"name": "r²SCAN", "program": "dft", "known_error": "On compounds other than oxides and halides in our tests, it missed measured formation enthalpies by 0.06 eV per atom and volumes by 1.6% on average. Its competing phases and elements may have used any of our builds. Put on one zero, their energies agreed within 0.13 meV per atom in nine of ten, but about one magnetic run in fifty ended in another state."}, "notes": ["A learned potential took the relaxation's first steps, and DFT finished it. No distortion of lower symmetry was looked for, except any that an order of spins or orbitals brings, so the crystal may be unstable against one.", "The values with spin–orbit coupling rest on a further run, with no atom moved. All the others leave it out.", "The hull is built from a list of measured and predicted phases of these elements, in the same method. Most of those were relaxed by a learned potential and then loosely by DFT, which in a few left the potential's cell as it was.", "In our tests the cohesive energies of 22 transition metals missed by 0.4 eV per atom on average, and a compound carries its elements' errors in proportion.", "The states at the Fermi level are averaged over about 0.1 eV.", "A label such as Zr1 counts that element's sites, in the structure's order.", "The formation energy is relative to ω-Zr (lower in r²SCAN than its usual form), fcc Au and rhombohedral Sb.", "Our list of phases has no other structure of this formula, so none was compared."], "structure": {"cell": {"a": 8.721, "c": 5.887}, "sites": [["Zr", "4d", "1/3", "2/3", 0], ["Zr", "6g", 0.2758, 0, 0.25], ["Au", "2b", 0, 0, 0], ["Sb", "6g", 0.6168, 0, 0.25]], "relaxed_in": "r²SCAN", "before_relaxation": {"source": "a calculated one from the Open Quantum Materials Database", "space_group": "P6_3/mcm", "cell": {"a": 8.734, "c": 5.909}, "sites": [["Zr", "4d", "1/3", "2/3", 0], ["Zr", "6g", 0.2779, 0, 0.25], ["Au", "2b", 0, 0, 0], ["Sb", "6g", 0.6178, 0, 0.25]]}}, "values": {"formation_energy_eV_per_atom": -0.83, "energy_above_hull_meV_per_atom": 0, "cohesive_energy_eV_per_atom": 5.22, "band_gap_eV": 0.0, "states_at_fermi_level_per_eV_per_atom": 0.4, "unenhanced_sommerfeld_coefficient_mJ_per_K2_per_mol_of_atoms": 0.94, "density_g_per_cm3": 8.72, "volume_Å3_per_atom": 21.54, "magnetic_order": "none", "formation_energy_with_spin_orbit_eV_per_atom": -0.837, "band_gap_with_spin_orbit_eV": 0.0, "states_at_fermi_level_with_spin_orbit_per_eV_per_atom": 0.4, "dimensions_of_bonding": 3, "is_polar": false, "nearest_neighbours_Å": {"Zr–Au": 2.82, "Zr–Zr": 2.94, "Zr–Sb": 2.97}, "neighbours": {"Zr1": "8 Zr (2 at 2.94 and 6 at 3.51 Å) and 6 Sb at 3.09 Å", "Zr2": "2 Au at 2.82 Å, 5 Sb (1 at 2.97, 2 at 2.99 and 2 at 3.09 Å) and 4 Zr at 3.51 Å", "Au": "6 Zr at 2.82 Å and 2 Au at 2.94 Å", "Sb": "9 Zr (1 at 2.97, 2 at 2.99 and 6 at 3.09 Å)"}, "shortest_distances_of_other_pairs_Å": {"Sb–Sb": 3.58, "Au–Sb": 3.65}, "lowest_mixture_of_other_formulas": [{"formula": "Zr10Sb7", "space_group": "P-31m", "share_of_atoms": 0.804, "formation_energy_eV_per_atom": -0.831, "structure_is_from": "our own calculations"}, {"formula": "Zr7Au10", "space_group": "Cmce", "share_of_atoms": 0.187, "formation_energy_eV_per_atom": -0.652, "structure_is_by_analogy": true}, {"formula": "Zr5AuSb2", "space_group": "I4/mcm", "share_of_atoms": 0.009, "formation_energy_eV_per_atom": -0.711, "structure_is_by_analogy": true}], "energy_above_that_mixture_meV_per_atom": -34}, "notes_on_the_results": {"notes": ["The relaxed crystal is itself among the listed phases, one built by analogy with a form of Zr₅AgSb₃.", "No lower state came from starting with parallel spins."]}, "run_times": {"relaxation_and_ground_state": ["The learned potential PET-MAD, first guess at the structure, which DFT may not use (18 atoms): 13 s on 4 vCPUs (AMD EPYC).", "r²SCAN single point, 4 runs (18 atoms): from 15 s (96 k-points, light settings) to 29 s (96 k-points, spin-polarised, light settings) on 4 vCPUs (Intel Xeon), summing to 88 s.", "r²SCAN single point (18 atoms, 324 k-points): 7 s on 16 vCPUs (AMD EPYC).", "r²SCAN relaxation, 2 runs (18 atoms): 12 s (175 k-points, 5 steps) and 16 s (324 k-points, 4 steps) on 16 vCPUs (AMD EPYC).", "r²SCAN single point with band energies (18 atoms, 175 k-points, bands at 78 k-points): 17 s on 16 vCPUs (AMD EPYC).", "r²SCAN single point with density of states (18 atoms, 80 k-points, 640-point k-mesh for the density of states): 17 s on 16 vCPUs (AMD EPYC).", "r²SCAN+SOC single point with density of states (18 atoms, 80 k-points, 640-point k-mesh for the density of states): 37 s on 16 vCPUs (Intel Xeon).", "Together these used 35 vCPU-minutes."]}}